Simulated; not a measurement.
{"formula": "Ba4LaTiNb3O15", "space_group": "P3m1", "property": "orbital make-up of the electronic states", "method": {"name": "r²SCAN, with Löwdin's projections of the states", "program": "our DFT code", "known_error": "In our tests on 61 crystals, our DFT code and VASP agreed within 0.05 eV on a centre and 1 point on a share nine times in ten, but another choice of orbitals often changes a share by 10 to 60% of itself, and typically moves a centre by 0.1 eV, or by 0.3 for an early metal's d and 0.7 for a metal's p."}, "notes": ["Our DFT code projects the states on free atoms' orbitals, made orthogonal by Löwdin's method, and our own script averages over energy, so counts and shares are approximate.", "A shell's centre is the mean energy of the middle 80% of its filled states, over all its element's atoms, and its marks are the means around their 10% and 90% points. Its count includes its share of the bonds, so a formally empty shell has one too.", "What a shell has below the lowest energy that is counted, as in the 2s bands of N, O and F, is left out, so its count can be short.", "Energies are from the valence-band top, and states are counted down to −12 eV, or −17 for Ba 5p. A shell may have gaps between its marks, so its centre is a mean and needn't be a level. Weight in a distant band can pull a mark far out, and the centre too.", "The shares of the highest filled and the lowest empty state are means over any states that are degenerate with them. Those within 0.3 eV can differ, since a flatter band nearby can outweigh that state.", "The rest of the states lies in shells that aren't named, such as most elements' outer s, or in no orbital, as between the atoms. Most metals' empty p shells aren't projected on, so their neighbours' counts and shares take in part of that weight.", "The empty d shell of Ba is projected on for the shares, and not for the counts.", "The d shells of Ba and La are wide enough to take in part of the neighbours' states, so their weight in the filled states can be too high.", "The f shell of La is empty in the free atom, so its count is mixed in from other states, and its weight in the filled states depends much on the projection.", "These states are calculated without spin–orbit coupling, which would split Ba 5p.", "The remaining notes are on the crystal's structure and ground state.", "In a wide-gap oxide of Ti, V, Nb, Ta, Mo or W, the gap in r²SCAN is typically 0 to 15% below the measured edge of absorption, by our tests."], "caution": "The crystal's structure or ground state is in some doubt; see the notes after the results.", "values": {"filled_shells": {"Ba 5p": {"electrons_per_atom": 5.9, "centre_eV": -10.21, "lower_mark_eV": -10.7, "upper_mark_eV": -8.6}, "La 5d": {"electrons_per_atom": 1.1, "centre_eV": -2.57, "lower_mark_eV": -4.0, "upper_mark_eV": -1.0}, "La 4f": {"electrons_per_atom": 0.2, "centre_eV": -1.55, "lower_mark_eV": -3.3, "upper_mark_eV": -0.4}, "Ti 3d": {"electrons_per_atom": 2.0, "centre_eV": -2.93, "lower_mark_eV": -4.2, "upper_mark_eV": -1.4}, "Nb 4d": {"electrons_per_atom": 2.6, "centre_eV": -3.28, "lower_mark_eV": -4.5, "upper_mark_eV": -2.0}, "O 2p": {"electrons_per_atom": 5.0, "centre_eV": -1.9, "lower_mark_eV": -3.9, "upper_mark_eV": -0.5}}, "shares_within_0.3_eV_of_the_valence_band_top_percent": {"O 2p": 96, "Ba 5d": 1, "the rest": 1}, "shares_within_0.3_eV_of_the_conduction_band_bottom_percent": {"Ti 3d": 51, "Nb 4d": 28, "O 2p": 13, "Ba 5d": 2, "La 5d": 2, "La 4f": 2, "the rest": 2}, "shares_of_the_highest_filled_state_percent": {"O 2p": 98, "La 4f": 1, "the rest": 1}, "shares_of_the_lowest_empty_state_percent": {"Ti 3d": 50, "Nb 4d": 31, "O 2p": 10, "Ba 5d": 3, "La 5d": 2, "La 4f": 1, "the rest": 4}}, "structure": {"cell": {"a": 5.74, "c": 11.68}, "sites": [["Ba", "1a", 0, 0, 0], ["Ba", "1a", 0, 0, 0.3691], ["Ba", "1b", "1/3", "2/3", 0.1486], ["Ba", "1c", "2/3", "1/3", 0.5771], ["La", "1b", "1/3", "2/3", 0.7879], ["Ti", "1a", 0, 0, 0.6806], ["Nb", "1b", "1/3", "2/3", 0.4761], ["Nb", "1c", "2/3", "1/3", 0.259], ["Nb", "1c", "2/3", "1/3", 0.8844], ["O", "3d", 0.1695, 0.8305, 0.5827], ["O", "3d", 0.4967, 0.5033, 0.9532], ["O", "3d", 0.4977, 0.5023, 0.3844], ["O", "3d", 0.8311, 0.1689, 0.1858], ["O", "3d", 0.8359, 0.1641, 0.7691]], "relaxed_in": "r²SCAN", "starting_structure": "a calculated one from the Materials Project"}, "ground_state": {"method": "r²SCAN", "program": "our DFT code", "energy_above_hull_meV_per_atom": 15, "magnetic_order": "none"}, "notes_on_the_results": {"notes": ["The highest energy at which Ba 5p holds most of the states is −9.70 eV, and the next band begins 5.10 eV above that.", "The remaining notes are on the crystal's structure and ground state.", "Learned potentials relaxed some other structures of this formula and put them higher, and DFT didn't calculate them, so one may still be lower."]}, "run_times": {"this_property": ["Our DFT code, r²SCAN single point with density of states, 2 runs (24 atoms, 75 k-points, 605-point k-mesh for the density of states): 46 to 57 s each on 16 vCPUs (AMD EPYC).", "Of these, the runs added for the analysis of the shells (methods run: r²SCAN) used 15 vCPU-minutes.", "Of these, the runs added for the analysis of the band edges (methods run: r²SCAN) used 12 vCPU-minutes.", "A calculation may also rest on runs that weren't added for it."]}}